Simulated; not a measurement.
{"formula": "Zr2Sb", "space_group": "I4/mmm", "property": "relaxed structure and formation energy", "method": {"name": "r²SCAN", "program": "dft", "known_error": "On compounds other than oxides and halides in our tests, it missed measured formation enthalpies by 0.06 eV per atom and volumes by 1.6% on average."}, "notes": ["A learned potential took the relaxation's first steps, and DFT finished it. No distortion of lower symmetry was looked for, except any that an order of spins or orbitals brings, so the crystal may be unstable against one.", "The values with spin–orbit coupling rest on a further run, with no atom moved. All the others leave it out.", "The hull is built from a list of measured and predicted phases of these elements, in the same method. Most of those were relaxed by a learned potential and then loosely by DFT, which in a few left the potential's cell as it was.", "In our tests the cohesive energies of 22 transition metals missed by 0.4 eV per atom on average, and a compound carries its elements' errors in proportion.", "The states at the Fermi level are averaged over about 0.1 eV.", "A label such as Zr1 counts that element's sites, in the structure's order.", "The formation energy is relative to ω-Zr (lower in r²SCAN than its usual form) and rhombohedral Sb.", "Our list of phases has no other structure of this formula, so none was compared."], "structure": {"cell": {"a": 4.134, "c": 15.932}, "sites": [["Zr", "4c", 0, 0.5, 0], ["Zr", "4e", 0, 0, 0.177], ["Sb", "4e", 0, 0, 0.3615]], "relaxed_in": "r²SCAN", "before_relaxation": {"source": "a calculated one from the Materials Project", "space_group": "I4/mmm", "cell": {"a": 4.132, "c": 15.975}, "sites": [["Zr", "4c", 0, 0.5, 0], ["Zr", "4e", 0, 0, 0.1776], ["Sb", "4e", 0, 0, 0.3617]]}}, "values": {"formation_energy_eV_per_atom": -0.745, "energy_above_hull_meV_per_atom": 0, "cohesive_energy_eV_per_atom": 5.39, "band_gap_eV": 0.0, "states_at_fermi_level_per_eV_per_atom": 0.64, "unenhanced_sommerfeld_coefficient_mJ_per_K2_per_mol_of_atoms": 1.5, "density_g_per_cm3": 7.42, "volume_Å3_per_atom": 22.69, "magnetic_order": "none", "formation_energy_with_spin_orbit_eV_per_atom": -0.744, "band_gap_with_spin_orbit_eV": 0.0, "states_at_fermi_level_with_spin_orbit_per_eV_per_atom": 0.63, "dimensions_of_bonding": 3, "is_polar": false, "nearest_neighbours_Å": {"Zr–Zr": 2.92, "Zr–Sb": 2.94}, "neighbours": {"Zr1": "8 Zr (4 at 2.92 and 4 at 3.50 Å) and 4 Sb at 3.02 Å [distorted cuboctahedron]", "Zr2": "5 Sb (1 at 2.94 and 4 at 2.99 Å) and 8 Zr (4 at 3.50 and 4 at 3.74 Å)", "Sb": "9 Zr (1 at 2.94, 4 at 2.99 and 4 at 3.02 Å)"}, "lowest_mixture_of_other_formulas": [{"formula": "Zr7Sb4", "space_group": "C2/m", "share_of_atoms": 0.733, "formation_energy_eV_per_atom": -0.77, "structure_is_by_analogy": true}, {"formula": "Zr3Sb", "space_group": "I-4", "share_of_atoms": 0.267, "formation_energy_eV_per_atom": -0.577, "structure_is_from": "the Materials Project"}], "energy_above_that_mixture_meV_per_atom": -26}, "notes_on_the_results": {"notes": ["The relaxed crystal is itself among the listed phases, one from the Materials Project, and the Materials Project or the COD lists a sample in its space group.", "No lower state came from starting with parallel or opposed spins."]}, "run_times": {"relaxation_and_ground_state": ["r²SCAN single point, 11 runs: from 3 s (6 atoms, 243 k-points, light settings) to 42 s (12 atoms, 144 k-points, spin-polarised, light settings) on 4 vCPUs (Intel Xeon), summing to 3.3 min.", "r²SCAN single point (12 atoms, 144 k-points, spin-polarised, light settings): 46 s on 16 vCPUs (Intel Xeon).", "r²SCAN relaxation, 2 runs (6 atoms, 400 k-points, spin-polarised, 4 steps): 26 to 28 s each on 16 vCPUs (Intel Xeon).", "r²SCAN single point with band energies (6 atoms, 400 k-points, bands at 172 k-points): 17 s on 4 vCPUs (Intel Xeon).", "r²SCAN single point with density of states (6 atoms, 147 k-points, 1,176-point k-mesh for the density of states): 10 s on 4 vCPUs (Intel Xeon).", "r²SCAN+SOC single point with density of states (6 atoms, 147 k-points, 1,176-point k-mesh for the density of states): 53 s on 16 vCPUs (Intel Xeon).", "Together these used 56 vCPU-minutes."]}}